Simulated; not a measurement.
{"series": "Mo(CH3C(CH2)(CH3)N)* → Mo* + CH3C(CH2)(CH3)N*, on the clean faces of conductors", "what_changes": "the face", "about": "These values are gathered from the members' own records, and the series may have further members that aren't given here. A pair of members is compared in the methods that have both. The methods disagree on it if two put it in opposite orders, each by more than any stated margin, and it's otherwise too close to tell if one is within that margin. Signs are counted likewise. A percentage is null where the mean size is within the margin. Agreement between methods doesn't show that they're right.", "quantities": [{"quantity": "the reaction's energy, in eV", "methods_and_checks": ["Plane-wave PAW DFT. rev-vdW-DF2 made the structures and vibrations, from starts that learned potentials proposed, and r²SCAN+rVV10, optB88-vdW and RPBE are single points on those structures. optB88-vdW is close kin to rev-vdW-DF2, so their agreement shows little, and RPBE has no dispersion, so it binds large fragments too weakly. A star marks what is adsorbed. Each fragment is alone in its cell on a clean face, where a film that grows is crowded and rough. Energies are electronic, with no zero-point energy unless they say so. Against 9 binding energies of H, O and small molecules on Ru, Rh and Ir, derived from measurements, the mean absolute error was 0.33 eV (29% of the mean size) in rev-vdW-DF2, 0.49 (43%) in r²SCAN+rVV10, 0.33 (29%) in optB88-vdW and 0.29 (25%) in RPBE. In rev-vdW-DF2, all of them were too strong. RPBE's error is mostly that of NH₃ and two alkanes, which it binds too weakly or not at all. In rev-vdW-DF2, 7 differences between them of over 0.2 eV (0.61 on average) were 25% off, and 100% had the right sign. So rev-vdW-DF2 missed our pass mark (0.2 eV and 25%, with differences under 50% off and 85% right in sign). Trends between faces are barely tested. No measured case had a halogen, a precursor or a large ligand, or was on Mo or a compound. In all 26 whole reactions that were checked against tabulated enthalpies (of metal halides, carbonyls and RuO₄), all four methods put the way from the gaseous precursor to the film too far uphill, by a mean 1.6 to 1.9 eV a molecule (47% to 57% of the mean size). Their spread doesn't show this error, and how it's shared among the steps is unknown."], "members": [{"member": "Mo(110)", "rev-vdW-DF2": -0.18, "r²SCAN+rVV10": -0.14, "optB88-vdW": -0.21, "RPBE": -0.29}, {"member": "Mo(111)", "rev-vdW-DF2": 0.17, "r²SCAN+rVV10": 0.24, "optB88-vdW": 0.18, "RPBE": 0.41}, {"member": "Mo(321)", "rev-vdW-DF2": -0.14, "r²SCAN+rVV10": -0.13, "optB88-vdW": -0.18, "RPBE": -0.22}, {"member": "Mo₃Si(110)", "rev-vdW-DF2": 0.16, "r²SCAN+rVV10": 0.3, "optB88-vdW": 0.12, "RPBE": 0.05}, {"member": "Mo₅Si₃(110)", "rev-vdW-DF2": 0.39, "r²SCAN+rVV10": 0.36, "optB88-vdW": 0.4, "RPBE": 0.44}, {"member": "hexagonal MoSi₂(10-11)", "rev-vdW-DF2": 0.74, "r²SCAN+rVV10": 1.03, "optB88-vdW": 0.67, "RPBE": 1.0}, {"member": "tetragonal MoSi₂(110)", "rev-vdW-DF2": 0.15, "r²SCAN+rVV10": 0.18, "optB88-vdW": 0.08, "RPBE": 0.02}, {"member": "tetragonal MoSi₂(112)", "note": "CH3C(CH2)(CH3)N* moves an atom of the slab by 0.76 Å, so it doesn't simply lie on the face as that was cut.", "rev-vdW-DF2": -0.03, "r²SCAN+rVV10": -0.14, "optB88-vdW": -0.04, "RPBE": 0.33}, {"member": "β-Mo₂N(001)", "rev-vdW-DF2": 0.23, "r²SCAN+rVV10": 0.43, "optB88-vdW": 0.26, "RPBE": 0.43}], "agreement": {"margin": 0.05, "all methods but RPBE": {"on_each_member's_sign": {"agree": 8, "disagree": 0, "too_close_to_tell": 1}, "on_each_pair's_order": {"agree": 29, "disagree": 2, "too_close_to_tell": 5}}, "all methods": {"on_each_member's_sign": {"agree": 6, "disagree": 1, "too_close_to_tell": 2}, "on_each_pair's_order": {"agree": 25, "disagree": 4, "too_close_to_tell": 7}}, "r²SCAN+rVV10 against rev-vdW-DF2": {"on_each_member's_sign": {"agree": 8, "disagree": 0, "too_close_to_tell": 1}, "on_each_pair's_order": {"agree": 29, "disagree": 1, "too_close_to_tell": 6}, "mean_difference": 0.0711, "mean_absolute_difference_as_percent_of_the_mean_size": 42.0, "mean_absolute_difference_in_changes_between_members_as_percent_of_their_mean_size": 44.6}, "optB88-vdW against rev-vdW-DF2": {"on_each_member's_sign": {"agree": 8, "disagree": 0, "too_close_to_tell": 1}, "on_each_pair's_order": {"agree": 32, "disagree": 0, "too_close_to_tell": 4}, "mean_difference": -0.0233, "mean_absolute_difference_as_percent_of_the_mean_size": 14.2, "mean_absolute_difference_in_changes_between_members_as_percent_of_their_mean_size": 13.3}, "RPBE against rev-vdW-DF2": {"on_each_member's_sign": {"agree": 6, "disagree": 0, "too_close_to_tell": 3}, "on_each_pair's_order": {"agree": 27, "disagree": 2, "too_close_to_tell": 7}, "mean_difference": 0.0756, "mean_absolute_difference_as_percent_of_the_mean_size": 70.3, "mean_absolute_difference_in_changes_between_members_as_percent_of_their_mean_size": 69.7}}}, {"quantity": "the barrier, as the rise from the reactants to the highest of them, the top and the products, in eV", "methods_and_checks": ["Plane-wave PAW DFT. rev-vdW-DF2 made the structures and vibrations, from starts that learned potentials proposed, and r²SCAN+rVV10, optB88-vdW and RPBE are single points on those structures. optB88-vdW is close kin to rev-vdW-DF2, so their agreement shows little, and RPBE has no dispersion, so it binds large fragments too weakly. A star marks what is adsorbed. Each fragment is alone in its cell on a clean face, where a film that grows is crowded and rough. Energies are electronic, with no zero-point energy unless they say so. Against 15 barriers of small molecules on Ru, Rh, Ir and NiAl, derived from measurements (three are those of functionals that match molecular beams, one of them RPBE), the mean absolute error was 0.41 eV (46% of the mean size) in rev-vdW-DF2, 0.50 (55%) in r²SCAN+rVV10, 0.35 (39%) in optB88-vdW and 0.16 (18%) in RPBE. On average rev-vdW-DF2 put the 7 from the gas 0.56 eV (77%) too low, the 5 splittings on the surface 0.29 eV (31%) too low and the 3 recombinations 0.28 eV (22%) too high. In rev-vdW-DF2, 29 differences between them of over 0.2 eV (0.87 on average) were 58% off, and 86% had the right sign. So rev-vdW-DF2 missed our pass mark (0.2 eV and 25%, with differences under 50% off and 85% right in sign). RPBE met it. Trends between faces are barely tested. No measured case had a halogen, a precursor or a large ligand, or was on Mo or a silicide. In all 26 whole reactions that were checked against tabulated enthalpies (of metal halides, carbonyls and RuO₄), all four methods put the way from the gaseous precursor to the film too far uphill, by a mean 1.6 to 1.9 eV a molecule (47% to 57% of the mean size). Their spread doesn't show this error, and how it's shared among the steps is unknown."], "members": [{"member": "Mo(110)", "rev-vdW-DF2": 0.3, "r²SCAN+rVV10": 0.36, "optB88-vdW": 0.25, "RPBE": 0.23}, {"member": "Mo(111)", "rev-vdW-DF2": 0.8, "r²SCAN+rVV10": 0.92, "optB88-vdW": 0.75, "RPBE": 0.86}, {"member": "Mo(321)", "rev-vdW-DF2": 0.76, "r²SCAN+rVV10": 0.76, "optB88-vdW": 0.69, "RPBE": 0.3}, {"member": "Mo₃Si(110)", "note": "The Mo–C distance is already 2.99 Å in the minimum before this saddle, which is past what counts as a bond. On a rigid slab the saddle has no imaginary mode, so its lowest one is left out of the rates. ", "rev-vdW-DF2": 0.8, "r²SCAN+rVV10": 0.94, "optB88-vdW": 0.72, "RPBE": 0.74}, {"member": "Mo₅Si₃(110)", "rev-vdW-DF2": 0.94, "r²SCAN+rVV10": 0.96, "optB88-vdW": 0.92, "RPBE": 0.96}, {"member": "hexagonal MoSi₂(10-11)", "note": "On a rigid slab the saddle has no imaginary mode, so its lowest one is left out of the rates. The top moves an atom of the slab by 0.99 Å, so it doesn't simply lie on the face as that was cut. ", "rev-vdW-DF2": 1.59, "r²SCAN+rVV10": 1.71, "optB88-vdW": 1.46, "RPBE": 1.76}, {"member": "tetragonal MoSi₂(110)", "note": "On a rigid slab the saddle has no imaginary mode, so its lowest one is left out of the rates.", "rev-vdW-DF2": 1.05, "r²SCAN+rVV10": 1.08, "optB88-vdW": 1.03, "RPBE": 0.93}, {"member": "tetragonal MoSi₂(112)", "note": "On the lowest proposed path DFT found no saddle, and its products relaxed straight back to the reactants. The path may rise further, so the barrier is a lower bound for it. CH3C(CH2)(CH3)N* moves an atom of the slab by 0.76 Å, so it doesn't simply lie on the face as that was cut.", "rev-vdW-DF2": 0.88, "r²SCAN+rVV10": 0.69, "optB88-vdW": 0.87, "RPBE": 1.3}, {"member": "β-Mo₂N(001)", "rev-vdW-DF2": 1.02, "r²SCAN+rVV10": 1.08, "optB88-vdW": 0.96, "RPBE": 0.86}], "agreement": {"margin": 0.05, "all methods but RPBE": {"on_each_member's_sign": {"agree": 9, "disagree": 0}, "on_each_pair's_order": {"agree": 25, "disagree": 3, "too_close_to_tell": 8}}, "all methods": {"on_each_member's_sign": {"agree": 9, "disagree": 0}, "on_each_pair's_order": {"agree": 21, "disagree": 7, "too_close_to_tell": 8}}, "r²SCAN+rVV10 against rev-vdW-DF2": {"on_each_member's_sign": {"agree": 9, "disagree": 0}, "on_each_pair's_order": {"agree": 27, "disagree": 3, "too_close_to_tell": 6}, "mean_difference": 0.04, "mean_absolute_difference_as_percent_of_the_mean_size": 9.1, "mean_absolute_difference_in_changes_between_members_as_percent_of_their_mean_size": 28.9}, "optB88-vdW against rev-vdW-DF2": {"on_each_member's_sign": {"agree": 9, "disagree": 0}, "on_each_pair's_order": {"agree": 30, "disagree": 0, "too_close_to_tell": 6}, "mean_difference": -0.0544, "mean_absolute_difference_as_percent_of_the_mean_size": 6.0, "mean_absolute_difference_in_changes_between_members_as_percent_of_their_mean_size": 11.6}, "RPBE against rev-vdW-DF2": {"on_each_member's_sign": {"agree": 9, "disagree": 0}, "on_each_pair's_order": {"agree": 26, "disagree": 4, "too_close_to_tell": 6}, "mean_difference": -0.0222, "mean_absolute_difference_as_percent_of_the_mean_size": 18.9, "mean_absolute_difference_in_changes_between_members_as_percent_of_their_mean_size": 75.0}}}]}